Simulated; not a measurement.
{"formula": "Mn2NiSn3", "space_group": "Cmmm", "property": "relaxed structure and formation energy", "method": {"name": "r²SCAN", "program": "dft", "known_error": "On magnetic metals in our tests, it missed measured formation enthalpies by 0.08 eV per atom and volumes by 2% on average. Its competing phases and elements may have used any of our builds. Put on one zero, their energies agreed within 0.13 meV per atom in nine of ten, but about one magnetic run in fifty ended in another state."}, "notes": ["A learned potential took the relaxation's first steps, and DFT finished it. No distortion of lower symmetry was looked for, except any that an order of spins or orbitals brings, so the crystal may be unstable against one.", "The values with spin–orbit coupling rest on a further run, with no atom moved and the spins started along c. All the others leave it out.", "The hull is built from a list of measured and predicted phases of these elements, in the same method. Most of those were relaxed by a learned potential and then loosely by DFT, which in a few left the potential's cell as it was.", "In our tests the cohesive energies of 22 transition metals missed by 0.4 eV per atom on average, and a compound carries its elements' errors in proportion.", "The states at the Fermi level are averaged over about 0.1 eV.", "A label such as Sn1 counts that element's sites, in the structure's order.", "Our list of phases has no other structure of this formula, so none was compared.", "r²SCAN puts grey tin, the reference for Sn, about 0.1 eV per atom too far below white tin, the metal (against the real difference in Mehl et al., arXiv:2010.07168). So a metal's formation energy can be about 0.1 eV too high for each Sn atom, as our fit to measured intermetallics also finds, with a wide scatter. That changes its energy above the hull only where elemental Sn is a competing phase.", "r²SCAN can give a metal moments that are too large, or that the real one lacks, and can choose the wrong order.", "r²SCAN's large moments on Mn made several metals' volumes over 5% too large in our tests."], "values": {"formation_energy_eV_per_atom": -0.067, "energy_above_hull_meV_per_atom": 50, "cohesive_energy_eV_per_atom": 3.55, "band_gap_eV": 0.0, "states_at_fermi_level_per_eV_per_atom": 0.55, "unenhanced_sommerfeld_coefficient_mJ_per_K2_per_mol_of_atoms": 1.31, "density_g_per_cm3": 7.61, "volume_Å3_per_atom": 19.09, "magnetic_order": "antiferromagnetic", "kind_of_order_is_decided_in_this_method": true, "net_moment_μB_per_formula_unit": 0.0, "formation_energy_with_spin_orbit_eV_per_atom": -0.065, "band_gap_with_spin_orbit_eV": 0.0, "states_at_fermi_level_with_spin_orbit_per_eV_per_atom": 0.56, "dimensions_of_bonding": 3, "is_polar": false, "nearest_neighbours_Å": {"Ni–Sn": 2.71, "Mn–Ni": 2.72, "Mn–Sn": 2.72}, "neighbours": {"Mn": "2 Ni at 2.72 Å, 6 Sn (2 at 2.72 and 4 at 2.74 Å) and 2 Mn at 2.72 Å", "Ni": "6 Sn (4 at 2.71 and 2 at 2.72 Å) and 4 Mn at 2.72 Å", "Sn1": "4 Mn at 2.72 Å and 2 Ni at 2.72 Å", "Sn2": "2 Ni at 2.71 Å, 4 Mn at 2.74 Å and 3 Sn (1 at 3.06 and 2 at 3.19 Å)"}, "lowest_mixture_of_other_formulas": [{"formula": "MnNiSn", "space_group": "F-43m", "share_of_atoms": 0.5, "formation_energy_eV_per_atom": -0.2, "structure_is_from": "our own calculations"}, {"formula": "Mn3Sn2", "space_group": "Pnma", "share_of_atoms": 0.278, "formation_energy_eV_per_atom": -0.062, "structure_is_from": "the Materials Project"}, {"formula": "Sn", "share_of_atoms": 0.222}], "energy_above_that_mixture_meV_per_atom": 50}, "structure": {"cell": {"a": 5.448, "b": 9.42, "c": 4.465}, "sites": [["Mn", "4e", 0.25, 0.25, 0], ["Ni", "2a", 0, 0, 0], ["Sn", "2b", 0.5, 0, 0], ["Sn", "4j", 0, 0.1622, 0.5]], "relaxed_in": "r²SCAN", "before_relaxation": {"source": "a calculated one from the Open Quantum Materials Database", "space_group": "Cmmm", "cell": {"a": 5.357, "b": 9.272, "c": 4.445}, "sites": [["Mn", "4e", 0.25, 0.25, 0], ["Ni", "2a", 0, 0, 0], ["Sn", "2b", 0.5, 0, 0], ["Sn", "4j", 0, 0.1687, 0.5]]}}, "notes_on_the_results": {"notes": ["The formation energy is relative to antiferromagnetic δ-Mn (lower in r²SCAN than its usual form), ferromagnetic fcc Ni and grey Sn."]}, "run_times": {"relaxation_and_ground_state": ["The learned potential PET-OMat, first guess at the structure, which DFT may not use (6 atoms): 9 s on 4 vCPUs (AMD EPYC).", "r²SCAN single point, 10 runs (spin-polarised): from 9 s (6 atoms, 96 k-points) to 41 s (12 atoms, 128 k-points, light settings) on 4 vCPUs (AMD EPYC), summing to 3.9 min.", "r²SCAN single point, 6 runs (spin-polarised): from 10 s (12 atoms, 180 k-points, light settings) to 23 s (12 atoms, 384 k-points) on 16 vCPUs (AMD EPYC), summing to 89 s.", "r²SCAN relaxation, 6 runs (spin-polarised): from 18 s (6 atoms, 360 k-points, 9 steps) to 42 s (12 atoms, 384 k-points, 4 steps) on 16 vCPUs (AMD EPYC), summing to 2.5 min.", "r²SCAN single point with band energies (12 atoms, 384 k-points, bands at 188 k-points, spin-polarised): 42 s on 16 vCPUs (AMD EPYC).", "r²SCAN single point with density of states (12 atoms, 108 k-points, 864-point k-mesh for the density of states, spin-polarised): 18 s on 16 vCPUs (AMD EPYC).", "r²SCAN+SOC single point with density of states (12 atoms, 108 k-points, 864-point k-mesh for the density of states): 66 s on 16 vCPUs (AMD EPYC).", "Together these used 1.9 vCPU-hours."]}}